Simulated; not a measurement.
{"material": "amorphous Si₅₇Al₁₆Mg₁₆Sr₁₁ oxide", "nominal_atomic_percent": {"Al": 6.04, "Mg": 6.04, "O": 62.26, "Si": 21.51, "Sr": 4.15}, "how_its_cells_were_made": "The learned potential PET-MAD-S 1.6 cooled 6 melts of about 99 atoms (starting temperature 3900 to 4300 K) at 85 to 94 K/ps, with its pressure corrected to DFT's, to 45% of their starting temperature, and then to 300 K in a few ps. VASP, in r²SCAN+rVV10 without spin, then relaxed each glass's atoms and volume at 0 K. Springs kept the hot anions from pairing. So fast a quench leaves more disorder than a real glass has, and the composition may really crystallise or unmix.", "cell": "Number 2 of 6. One cell's values scatter about the glass's.", "atoms_in_the_cell": {"Al": 6, "Mg": 6, "O": 63, "Si": 22, "Sr": 4}, "structure": {"method": "A learned potential's quench, last relaxed in r²SCAN+rVV10 by our DFT code.", "cubic_cell_side_angstrom": 10.957, "positions_angstrom": {"Al": [[7.13, 5.17, 0.8], [9.71, 0.48, 5.35], [8.81, 4.62, 6.6], [5.52, 8.26, 5.02], [3.77, 4.69, 7.41], [3.87, 8.03, 7.53]], "Mg": [[4.24, 0.99, 3.21], [1.13, 10.36, 3.62], [2.83, 7.09, 10.49], [7.71, 1.99, 8.11], [1.02, 8.19, 1.59], [7.81, 9.91, 8.72]], "O": [[3.42, 2.55, 4.03], [6.76, 7.15, 9.21], [3.93, 9.96, 1.36], [5.53, 8.03, 0.61], [3.35, 0.44, 6.71], [1.4, 8.4, 10.34], [6.07, 2.51, 8.96], [5.73, 1.86, 5.63], [2.98, 1.27, 1.54], [0.72, 6.08, 8.14], [10.19, 1.26, 6.87], [10.8, 6.06, 3.36], [2.48, 10.79, 10.24], [7.66, 5.91, 6.87], [9.58, 4.44, 8.14], [1.07, 6.69, 5.6], [1.42, 4.12, 4.03], [9.52, 7.43, 5.09], [7.92, 0.66, 4.68], [5.06, 8.48, 3.2], [0.68, 8.48, 3.63], [0.04, 0.81, 4.29], [2.14, 4.31, 6.73], [2.62, 9.19, 8.11], [2.89, 3.92, 1.8], [9.76, 6.71, 9.66], [7.68, 3.24, 6.51], [10.12, 3.6, 2.82], [0.2, 2.1, 9.01], [5.63, 7.76, 6.96], [5.13, 4.24, 6.54], [6.06, 4.77, 10.48], [8.57, 8.98, 10.27], [6.41, 4.03, 4.29], [1.95, 2.72, 10.64], [6.07, 0.92, 2.81], [7.29, 8.8, 5.0], [0.18, 4.54, 10.22], [7.08, 0.26, 7.2], [10.05, 4.44, 5.35], [3.77, 8.73, 5.81], [8.13, 10.08, 2.45], [4.25, 7.63, 9.33], [8.04, 6.64, 0.64], [2.96, 10.73, 4.19], [1.25, 10.24, 1.61], [10.4, 2.32, 0.56], [9.66, 9.83, 5.9], [8.26, 3.87, 0.93], [8.18, 8.35, 7.39], [4.53, 2.62, 0.02], [5.93, 9.66, 9.41], [8.62, 1.56, 2.21], [6.19, 5.55, 2.24], [3.03, 7.53, 1.44], [3.96, 4.22, 9.04], [3.15, 6.41, 7.24], [5.97, 6.6, 4.61], [3.97, 5.14, 3.79], [10.13, 8.06, 1.1], [5.39, 10.39, 5.23], [0.32, 10.43, 8.8], [8.93, 0.67, 9.11]], "Si": [[7.58, 0.52, 2.94], [2.95, 3.94, 3.44], [4.38, 8.42, 1.76], [3.72, 10.36, 5.56], [10.46, 5.44, 9.03], [0.07, 7.26, 4.45], [5.61, 5.34, 3.72], [1.66, 9.61, 9.31], [0.4, 2.95, 10.35], [10.38, 0.81, 8.41], [7.02, 7.16, 7.61], [2.61, 10.75, 0.91], [9.13, 7.6, 10.87], [5.25, 3.6, 9.82], [10.8, 4.53, 3.92], [6.56, 0.49, 5.7], [3.11, 2.71, 0.76], [1.63, 5.86, 6.84], [6.22, 3.4, 5.76], [9.29, 2.92, 1.64], [5.68, 8.16, 9.94], [8.65, 8.61, 5.82]], "Sr": [[4.55, 0.57, 8.81], [9.72, 10.57, 0.69], [7.62, 7.77, 2.74], [1.66, 2.05, 5.73]]}}, "density": {"method": "The volume that VASP's r²SCAN+rVV10 gave after the learned potential's quench.", "known_error": "It was 4% from the measured density (root mean square) in 45 oxide glasses and dense films.", "g_per_cm3": 2.88}, "thermal_conductivity": {"method": "Calculated by the harmonic theory of Allen and Feldman, in r²SCAN+rVV10 without spin, by our plane-wave PAW DFT code. That relaxed the cell's atoms again at its volume, to 0.003 eV/Å, and found its force constants by perturbation theory, at 500 eV and Γ. They were interpolated to 4×4×4 wavevectors, with the long-ranged forces of the Born charges. A mode's diffusivity sums its couplings to the others by the heat flux, and we gave that sum's delta function a Gaussian's standard deviation of 1.4 meV, which is four spacings of the lower half of the modes. The modes have Bose–Einstein statistics, and the structure is frozen at every temperature. Anharmonicity, the long free paths of sound waves, any electrons' heat and a film's interfaces are left out.", "known_error": "It usually reads low, and it failed its check on films. For about 55 bulk oxide glasses at room temperature, it gave a median 0.8 of the measured value, and 0.65 to 1.1 for eight in ten. About a quarter of those were measured as diffusivities, which we multiplied by our own heat capacities. For 19 oxide and nitride films the median was 0.8 too, but that range was 0.5 to 1.6, and it predicted the changes between one laboratory's films no better than assuming none. In–Zn and In–Ga–Zn oxides read 0.45 to 0.75, and no oxide of Hf or Zr could be checked. Other temperatures are nearly unchecked, and the cold values can be much lower still, as Si₃N₄'s was at 100 K.", "at_300_k_w_per_m_k": 1.0, "along_x_y_and_z_at_300_k_w_per_m_k": [1.11, 0.864, 1.03], "by_temperature_w_per_m_k": {"100 K": 0.495, "150 K": 0.696, "200 K": 0.835, "250 K": 0.932, "300 K": 1.0, "400 K": 1.09, "500 K": 1.15, "600 K": 1.18}}, "dielectric_response": {"method": "Perturbation theory in r²SCAN+rVV10 by our DFT code, on a shifted 2×2×2 mesh, with the ions' part from the harmonic modes at Γ. One soft mode can dominate that part in a cell.", "known_error": "These weren't themselves checked against measurements. In 356 oxide cells both constants were a median 2% above those of a method in VASP, whose static constant erred by about 25% against measured oxides. That one was 1.6 to 1.8 times too high for five of nine films with much La or Zr, and only 0.4 to 0.6 of the four highest measured constants, those of Nb₂O₅, SrTa₂O₆, LaLuO₃ and a bismuth borate.", "electronic_dielectric_constant": 2.51, "static_dielectric_constant": 6.64, "mean_born_charges_e": {"Al": 2.79, "Mg": 2.02, "O": -1.72, "Si": 3.17, "Sr": 2.4}}, "run_times": ["r²SCAN+rVV10 relaxation, perturbation theory with a field and Allen–Feldman sums in our DFT code (101 atoms): 495 s on 16 vCPUs (AMD EPYC)."]}